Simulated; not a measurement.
{"material": "amorphous Hf₉₂Sr₈ oxide", "family": "amorphous high-κ oxides", "design": {"base": "Hf", "second": "Sr", "second_percent": 8, "third": null, "third_percent": 0, "fourth": null, "fourth_percent": 0, "nitrogen": 0}, "nominal_atomic_percent": {"Hf": 31.51, "O": 65.75, "Sr": 2.74}, "method": "One cell of this glass, which learned potentials quenched from the melt and DFT then relaxed. One cell's values scatter about the glass's. Springs kept the hot anions from pairing. So fast a quench leaves more disorder than a real glass has, and the composition may really crystallise or unmix. VASP then calculated the cells in r²SCAN+rVV10 at one k-point, without spin. A cell counts as relaxed if no force is over 0.15 eV/Å. A learned potential proposes how the ions follow a strain or a field, and directions in which it slides are pinned. That can leave one cell's modulus a fifth too high. The moduli are Voigt's averages, an upper bound. Neighbours are counted within 1.32 times the cation's usual distance to its three nearest anions, and their means are over the cations. The mean bond length averages each kind of bond's median. The formation energy is from the elements' crystals and molecules, whose runs had their own cutoff and k-meshes, with no correction. The electrons' responses are plain r²SCAN's. The spectrum is of independent electrons on a finer mesh, with the empty bands raised by HSE06's shift. Tauc's line is fitted where α is 30,000 to 200,000 per cm, and no gap is given where it ends well below the cells' lowest transitions. The index is at 633 nm, from ε∞ in a finite field, with that spectrum's dispersion.", "check_against_measurements": {"summary": "Against measurements on dense films and bulk glasses of oxides and oxynitrides, this method's mean error, and its root-mean-square error in a change, were: density 1% low and 5% (45 cases); Young's modulus 18% low and 21% (29 cases); index 1% high and 3% (34 cases); dielectric constant κ 3% low and 37% (76 cases); Tauc gap 13% low and 23% (31 cases, and 1 with no value). Over amorphous materials of all sorts, they were 1% high and 2% for 50 bond lengths, and 1% high and 13% for 53 coordination numbers. No formation energy or thermal conductivity was compared.", "properties": {"density": {"bar": "met", "least_change_taken_as_resolved": "12%"}, "Young's modulus": {"bar": "missed, with an error in a change of 21% (23% among films), against a bar of 11% and 64% for predicting no change", "least_change_taken_as_resolved": "26%"}, "refractive index": {"bar": "missed, with an error in a change of 4.1% among films, against a bar of 3.5% and 19% for predicting no change", "least_change_taken_as_resolved": "7%"}, "dielectric constant κ": {"bar": "missed, with an error in a change of 37% (45% among films), against a bar of 15% and 90% for predicting no change", "least_change_taken_as_resolved": "57%"}, "Tauc gap": {"bar": "missed, with an error in a change of 23%, against a bar of 9% and 39% for predicting no change", "least_change_taken_as_resolved": "26%"}, "mean bond length": {"bar": "missed, with an error in a change of 2.7% among films, against a bar of 2% and 22% for predicting no change", "least_change_taken_as_resolved": "4%"}, "mean coordination number": {"bar": "missed, with an error in a change of 13% (15% among films), against a bar of 10% and 69% for predicting no change", "least_change_taken_as_resolved": "17%"}}}, "atoms_in_the_cell": {"Hf": 32, "O": 66, "Sr": 2}, "density_g_per_cm3": 9.031, "youngs_modulus_gpa": 154.989, "mean_coordination": 6.5, "mean_bond_length_angstrom": 2.144, "formation_energy_ev_per_atom": -3.721, "bulk_modulus_gpa": 132.845, "shear_modulus_gpa": 59.358, "failures": [], "structure_from_the_learned_potential": {"cubic_cell_side_angstrom": 10.885, "positions_angstrom": {"Hf": [[3.824, 2.881, 3.953], [4.295, 9.994, 8.721], [9.348, 7.99, 7.469], [6.799, 8.058, 9.24], [9.378, 8.848, 1.119], [0.883, 2.129, 1.024], [6.394, 9.365, 2.482], [0.715, 5.435, 7.556], [3.481, 7.917, 1.898], [6.875, 3.607, 3.426], [10.208, 2.102, 9.05], [4.039, 6.04, 9.521], [10.057, 4.79, 0.998], [9.001, 1.222, 3.0], [3.558, 0.304, 1.51], [0.731, 10.035, 3.275], [7.509, 0.203, 7.983], [7.088, 1.227, 0.178], [9.668, 6.496, 3.675], [8.466, 3.271, 6.408], [0.297, 3.697, 4.357], [8.455, 9.285, 4.573], [7.13, 4.666, 9.329], [4.34, 2.334, 10.126], [1.5, 10.035, 10.262], [2.583, 5.978, 4.919], [10.66, 0.173, 6.322], [7.199, 6.488, 1.298], [5.186, 3.356, 6.652], [2.125, 8.792, 6.616], [3.095, 4.686, 1.512], [1.981, 2.46, 7.072]], "O": [[0.65, 2.003, 5.516], [9.767, 6.724, 1.565], [0.601, 5.868, 4.061], [9.932, 0.006, 4.42], [1.714, 4.309, 6.003], [1.149, 4.35, 0.953], [10.067, 2.962, 0.064], [1.514, 0.179, 1.599], [0.472, 0.953, 10.303], [9.981, 4.491, 5.902], [3.551, 7.603, 5.64], [4.248, 4.733, 5.333], [3.273, 0.513, 9.984], [0.06, 9.217, 7.175], [1.216, 6.951, 6.293], [7.463, 10.845, 3.544], [9.77, 4.484, 2.903], [2.434, 5.808, 8.467], [10.237, 6.551, 8.425], [7.956, 7.867, 0.027], [0.912, 0.933, 7.861], [8.55, 2.622, 4.436], [8.87, 7.413, 5.436], [7.638, 2.34, 1.919], [5.87, 0.494, 9.414], [8.49, 1.014, 9.611], [8.567, 10.037, 6.404], [4.459, 9.744, 2.665], [6.345, 3.003, 10.108], [10.198, 8.542, 3.398], [4.942, 3.911, 2.516], [5.552, 7.595, 1.747], [7.421, 10.241, 0.928], [6.145, 9.536, 7.774], [0.684, 3.499, 8.364], [4.713, 8.024, 9.212], [8.457, 9.23, 8.798], [5.736, 2.439, 4.57], [6.45, 8.833, 4.541], [10.871, 2.165, 2.826], [3.612, 2.164, 5.861], [0.067, 8.857, 10.854], [6.655, 1.898, 7.054], [5.419, 4.871, 8.129], [2.291, 9.111, 8.681], [1.42, 10.132, 5.209], [9.896, 10.663, 1.874], [3.107, 9.343, 0.471], [8.681, 3.75, 8.418], [7.977, 8.079, 2.628], [2.164, 3.853, 3.374], [3.647, 10.226, 6.908], [3.157, 6.501, 0.446], [9.295, 1.471, 7.22], [3.284, 6.18, 2.985], [4.01, 4.289, 10.587], [5.224, 1.232, 0.934], [7.509, 6.784, 7.974], [6.922, 4.362, 5.799], [6.114, 6.206, 10.346], [2.898, 2.396, 0.912], [8.164, 4.96, 0.237], [3.421, 1.075, 3.356], [3.776, 2.705, 8.228], [1.94, 8.579, 2.934], [7.417, 5.557, 3.16]], "Sr": [[6.014, 6.715, 5.747], [4.977, 10.859, 5.08]]}}, "structure_relaxed_by_dft": {"cubic_cell_side_angstrom": 10.848, "positions_angstrom": {"Hf": [[3.806, 2.86, 3.928], [4.275, 9.953, 8.706], [9.313, 7.96, 7.454], [6.771, 8.03, 9.221], [9.341, 8.837, 1.12], [0.876, 2.131, 1.025], [6.368, 9.329, 2.486], [0.684, 5.406, 7.505], [3.466, 7.89, 1.874], [6.851, 3.604, 3.444], [10.165, 2.105, 9.027], [4.019, 6.013, 9.462], [10.046, 4.811, 0.956], [8.962, 1.225, 2.995], [3.548, 0.297, 1.494], [0.735, 10.041, 3.256], [7.484, 0.2, 7.959], [7.071, 1.238, 0.184], [9.625, 6.473, 3.652], [8.433, 3.256, 6.394], [0.291, 3.671, 4.336], [8.433, 9.248, 4.556], [7.11, 4.67, 9.299], [4.329, 2.332, 10.098], [1.487, 10.015, 10.22], [2.564, 5.952, 4.893], [10.625, 0.166, 6.306], [7.171, 6.46, 1.302], [5.155, 3.334, 6.628], [2.11, 8.761, 6.607], [3.094, 4.675, 1.496], [1.972, 2.443, 7.053]], "O": [[0.638, 1.986, 5.509], [9.73, 6.719, 1.555], [0.598, 5.845, 4.042], [9.884, 0.003, 4.411], [1.709, 4.282, 5.971], [1.159, 4.327, 0.916], [10.015, 2.954, 0.078], [1.51, 0.17, 1.54], [0.47, 0.968, 10.266], [9.956, 4.485, 5.902], [3.542, 7.577, 5.634], [4.224, 4.701, 5.295], [3.254, 0.523, 9.958], [0.062, 9.177, 7.171], [1.193, 6.927, 6.258], [7.435, 10.81, 3.54], [9.77, 4.458, 2.855], [2.421, 5.768, 8.404], [10.205, 6.528, 8.428], [7.916, 7.844, 0.045], [0.912, 0.912, 7.851], [8.558, 2.627, 4.427], [8.855, 7.385, 5.428], [7.607, 2.345, 1.92], [5.858, 0.47, 9.393], [8.467, 1.003, 9.578], [8.542, 9.989, 6.401], [4.439, 9.708, 2.657], [6.332, 2.988, 10.056], [10.169, 8.53, 3.371], [4.942, 3.911, 2.511], [5.526, 7.568, 1.739], [7.417, 10.213, 0.94], [6.117, 9.49, 7.738], [0.679, 3.484, 8.335], [4.69, 7.981, 9.166], [8.422, 9.201, 8.789], [5.714, 2.399, 4.552], [6.419, 8.802, 4.528], [0.013, 2.119, 2.843], [3.593, 2.148, 5.831], [0.072, 8.823, 10.826], [6.639, 1.91, 7.045], [5.398, 4.869, 8.085], [2.292, 9.058, 8.659], [1.408, 10.099, 5.2], [9.878, 10.655, 1.864], [3.123, 9.312, 0.438], [8.66, 3.749, 8.395], [7.955, 8.05, 2.635], [2.149, 3.837, 3.347], [3.615, 10.217, 6.9], [3.135, 6.477, 0.428], [9.255, 1.467, 7.192], [3.273, 6.162, 2.969], [4.016, 4.279, 10.546], [5.213, 1.229, 0.934], [7.496, 6.736, 7.97], [6.891, 4.334, 5.736], [6.081, 6.189, 10.318], [2.903, 2.393, 0.919], [8.136, 4.945, 0.232], [3.355, 1.049, 3.348], [3.762, 2.699, 8.196], [1.933, 8.578, 2.907], [7.44, 5.548, 3.165]], "Sr": [[5.977, 6.696, 5.759], [4.931, 10.796, 5.064]]}}, "run_times": ["melt and quench on the learned potential PET-MAD-S 1.6 (with VASP's single points, to correct its pressure), 6 runs (99 to 102 atoms): 3,470 to 11,429 s each on 4 vCPUs (AMD EPYC, Intel Xeon).", "r²SCAN+rVV10 relaxation in VASP, 6 runs (99 to 102 atoms): 352 to 3,024 s each on 16 vCPUs (AMD EPYC, Intel Xeon).", "r²SCAN response to a field in VASP, 4 runs (99 to 102 atoms): 744 to 2,336 s each on 16 vCPUs (AMD EPYC, Intel Xeon).", "r²SCAN+rVV10 force constants in VASP, 4 runs (99 to 102 atoms): 792 to 1,250 s each on 16 vCPUs (AMD EPYC).", "r²SCAN+rVV10 elastic constants in VASP, 6 runs (99 to 102 atoms): 1,091 to 1,720 s each on 16 vCPUs (AMD EPYC, Intel Xeon).", "HSE06 levels in VASP, 4 runs (99 to 102 atoms): 174 to 356 s each on 16 vCPUs (AMD EPYC).", "r²SCAN optical spectrum in VASP, 4 runs (99 to 102 atoms): 684 to 1,121 s each on 16 vCPUs (AMD EPYC, Intel Xeon)."]}